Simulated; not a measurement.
{"formula": "TlReOBr4", "space_group": "C2/m", "property": "one free layer's structure and bands, and the energy to peel it off the crystal", "method": {"name": "r²SCAN+rVV10", "program": "dft", "known_error": "Layers with moments or a Hubbard U are all but untested against measurement, and in our tests of r²SCAN+rVV10 on others its exfoliation energies lay within the wide scatter of measurements for three crystals and 35% under the one measurement for a fourth, and of gapless layers only graphene has been compared, whose work function it put 0.3 eV too low."}, "notes": ["The layer's values leave out spin–orbit coupling.", "The free layer keeps the order of spins that it has within the crystal, and no other was tried.", "Without a Hubbard U, r²SCAN can turn an insulating oxide or halide with moments into a metal, so the real layer may have a gap.", "The shortest contact between the crystal's layers is Br–Br.", "The layer was relaxed with about 14 Å of vacuum between its images, keeping its symmetry, and wasn't tested for distortions or unstable vibrations. Its cell is converged to about 0.3% by its stress, with any steps made between relaxations in fixed cells.", "The space group and the ground state are the bulk crystal's, as are the sizes of the errors in the later notes, though their warnings about the method hold for the layer too.", "The remaining notes are on the crystal's structure and ground state.", "A non-collinear magnetic order, of which none was calculated, may be lower.", "Without a U, r²SCAN+rVV10 can turn an insulating oxide or halide with moments into a metal.", "The magnetic orders were compared without spin–orbit coupling, which is strong on Re, and can change which is lowest.", "r²SCAN+rVV10 can give a metal moments that are too large, or that the real one lacks, and can choose the wrong order."], "structure": {"free_layer": {"layer_group_in_its_standard_setting": "pmmm", "cell": {"a": 3.749, "b": 15.456, "gamma": 90.0}, "columns": ["element", "x", "y", "height_Å", "moment_within_its_sphere_μB"], "atoms": [["Tl", 0.0, 0.0, 0.0, 0.0], ["Tl", 0.0, 0.5, 0.0, 0.0], ["Re", 0.5, 0.25, 0.0, 0.76], ["Re", 0.5, 0.75, 0.0, -0.76], ["O", 0.0, 0.25, 0.0, -0.03], ["O", 0.0, 0.75, 0.0, 0.03], ["Br", 0.5, 0.1362, -1.787, 0.07], ["Br", 0.5, 0.3638, -1.787, 0.07], ["Br", 0.5, 0.6362, -1.787, -0.07], ["Br", 0.5, 0.8638, -1.787, -0.07], ["Br", 0.5, 0.1362, 1.787, 0.07], ["Br", 0.5, 0.3638, 1.787, 0.07], ["Br", 0.5, 0.6362, 1.787, -0.07], ["Br", 0.5, 0.8638, 1.787, -0.07]], "relaxed_in": "r²SCAN+rVV10"}, "bulk_crystal": {"cell": {"a": 13.034, "b": 3.751, "c": 7.758, "beta": 108.13}, "sites": [["Tl", "2a", 0, 0, 0], ["Re", "2d", 0, 0.5, 0.5], ["O", "2c", 0, 0, 0.5], ["Br", "4i", 0.3533, 0, 0.1988], ["Br", "4i", 0.3602, 0, 0.659]], "relaxed_in": "r²SCAN+rVV10", "starting_structure": "a calculated one, made by putting other elements into a structure from the Materials Project or the Crystallography Open Database and relaxing it with the learned potential PET-OMat"}}, "values": {"exfoliation_energy_meV_per_Å2": 16.6, "exfoliation_energy_meV_per_atom": 69, "layer_band_gap_eV": 0.0, "layer_states_at_fermi_level_per_eV_per_atom": 0.07, "layer_work_function_eV": 5.78, "layer_magnetic_order": "antiferromagnetic", "layer_thickness_between_outermost_nuclei_Å": 3.57, "layer_strain_when_freed_percent": {"least": -0.4, "greatest": 0.0}, "layer_spacing_in_the_crystal_Å": 6.19, "shortest_contact_between_layers_Å": 3.67}, "ground_state": {"method": "r²SCAN+rVV10", "program": "dft", "energy_above_hull_meV_per_atom": 11, "magnetic_order": "antiferromagnetic"}, "notes_on_the_results": {"notes": ["The cell given is the layer's magnetic one, with 2 times the area of its chemical cell."]}, "run_times": {"this_property": ["r²SCAN+rVV10 single point, 8 runs (14 atoms, spin-polarised): from 11 s (60 k-points, cell with vacuum) to 96 s (660 k-points) on 16 vCPUs, summing to 7.0 min.", "r²SCAN+rVV10 relaxation in a fixed cell, 4 runs (14 atoms, 60 k-points, spin-polarised, cell with vacuum, 4 steps): 16 to 50 s each on 16 vCPUs (AMD EPYC), summing to 1.9 min.", "r²SCAN+rVV10 single point with band energies (14 atoms, 60 k-points, bands at 82 k-points, spin-polarised, cell with vacuum): 82 s on 16 vCPUs (Intel Xeon).", "Together these used 2.7 vCPU-hours."]}}